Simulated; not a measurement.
{"formula": "WO2Cl2", "space_group": "Pmc2_1", "property": "point defect", "of": {"defect": "V on W's site"}, "method": {"name": "r²SCAN+rVV10 supercell at one k-point, searched from several starting structures in PBEsol, corrected for its size, and set against HSE06's band edges", "program": "VASP 6.6.1, with our DFT code for the band edges and the permittivity, and pydefect 0.10.1 for the correction", "known_error": "Twenty-nine levels of Ti to Cu, nearly all in tetrahedral semiconductors, were 0.2 eV from measured ones on average, but both in gaps of over 3.5 eV were 0.8 too high; formation energies were 0.5 eV off for Schottky and Frenkel pairs, nearly all in halides, and a like calculation of neutral oxygen vacancies was 0.8 eV off."}, "notes": ["Charges from +3 to −2 were calculated, in a supercell of 50 atoms whose images lie 10.9 Å apart. There, at one mean-value k-point, away from Γ, VASP relaxed 28 defect structures with PBEsol, and then, with r²SCAN+rVV10, the best at each charge that the defect held. A relaxation stops, often at its first step in the second functional, once it is predicted to gain under 4 meV more in the first or 8 meV in the second, and that gain is counted. One that runs out of steps may have up to 50 meV left. The size correction (after Kumagai and Oba) uses a static permittivity of 3.9 to 8.9 by axis.", "This V has no valence electron left to give once the defect's charge is −1, so at +1 the further holes are on the host's atoms. Only the nearest neighbours are listed, so longer bonds may be left out. In such a compound of W, HSE06's gap may be too wide as well as too narrow, and the levels' depths err with it. The edges' error also passes into the formation energies of charged states, and of those with a shallow or localised carrier.", "The remaining notes are on the crystal's structure and ground state.", "The gap in r²SCAN+rVV10 is typically 20 to 30% too narrow, by our tests."], "caution": "Some of these results are doubtful; see the notes after them.", "structure": {"cell": {"a": 7.978, "b": 3.865, "c": 7.623}, "sites": [["W", "2a", 0, 0.0554, 0], ["O", "2a", 0, 0.0071, 0.2308], ["O", "2a", 0, 0.4925, 0.483], ["Cl", "4c", 0.2838, 0.0165, 0.4664]], "relaxed_in": "r²SCAN+rVV10", "starting_structure": "a calculated one from the Materials Project"}, "values": {"host_band_gap_eV": 3.2, "stable_charges": [1, -1], "further_charges_may_be_stable": true, "transition_levels": [{"charges": "+1/-1", "above_valence_band_eV": 1.3, "below_conduction_band_eV": 1.9}], "formation_energy_with_fermi_level_at_valence_band_top_eV": {"+1": 1.69, "0": 3.27, "-1": 4.29, "-2": 7.63}, "formation_energy_with_fermi_level_in_mid_gap_eV": 2.69, "growth_for_these_energies": {"chemical_potentials_from_elements_at_0_K_eV": {"V": -3.5, "W": -1.72}, "in_equilibrium_with": ["solid WOCl₄ from the Materials Project", "solid VCl₃ (structure by analogy)", "solid W₁₇O₄₇ from the Materials Project"]}, "capture_of_a_carrier": {"charge_before": 0, "captures": "electron", "zero_phonon_line_eV": 2.18, "relaxation_energy_eV": 0.97, "mean_phonon_energy_meV": 45, "huang_rhys_factor": 21.6, "classical_barrier_to_nonradiative_capture_eV": 0.38, "emission_peak_if_radiative_eV": 1.21, "emission_width_at_300_K_eV": 0.59}}, "ground_state": {"method": "r²SCAN+rVV10", "program": "our DFT code", "energy_above_hull_meV_per_atom": 17, "magnetic_order": "none"}, "notes_on_the_results": {"notes": ["Aligned by the mean electrostatic potential, HSE06's valence-band top lies 0.54 eV below r²SCAN+rVV10's, and its conduction-band bottom 0.24 eV above r²SCAN+rVV10's, whose gap is 2.41 eV with the supercell's settings. These values leave out spin–orbit coupling, which narrows the ground state's gap by 0.07 eV. Unless it is said below, a deep level stays put while those edges move, so its depth changes by that edge's shift.", "The level (+1/−1) takes more than one electron at once (negative U), and there the charge 0 lies 0.28 eV higher.", "At a charge of −1, it has 4 O at 1.68 to 2.19 Å and 2 Cl at 2.23 Å, where W had 4 O at 1.75 to 2.12 Å and 2 Cl at 2.30 Å. At a charge of +1, it has 4 O at 1.65 to 2.13 Å and 2 Cl at 2.12 to 2.49 Å, where W had 4 O at 1.75 to 2.12 Å and 2 Cl at 2.30 Å, and lies 0.4 Å off the site, and one Cl atom has moved 1.1 Å off its site, and one Cl and one O have formed a bond of 1.69 Å. At a charge of +2, with one unpaired electron and 86% of the atoms' spin on one O and two Cl, it has 4 O at 1.67 to 2.10 Å and 1 Cl at 2.12 Å, where W had 4 O at 1.75 to 2.12 Å and 2 Cl at 2.30 Å (of which 1 Cl is now 3.10 Å away), and lies 0.6 Å off the site, and one O atom has moved 1.1 Å off its site, and one Cl and one O have formed a bond of 1.61 Å.", "At a charge of +3 it or the atoms near it can rearrange, but the best such structure that was found misses being stable by 0.15 eV where it comes nearest: it has 3 O at 1.64 to 1.86 Å and 1 Cl at 2.09 Å, where W had 4 O at 1.75 to 2.12 Å and 2 Cl at 2.30 Å (of which 1 O is now 2.10 Å away and 1 Cl is now 3.23 Å away), and lies 0.8 Å off the site, and one O atom has moved 1.6 Å off its site, and two O have formed a bond of 1.50 Å.", "By these energies the crystal can't form from Cl₂ and O₂ at 1000 K and 1 bar (−1.20 eV for Cl and −1.10 eV for O), so the growth that needs the least of those gases is taken, whether or not it is the best.", "At a charge of 0 the defect can capture an electron from the conduction-band bottom, which frees 2.18 eV. The atoms then move, by 4.0 amu^½ Å in mass-weighted distance, and give 0.97 eV to phonons, so the emission peaks at 1.21 eV. Of that relaxation, 0.23 eV is the correction for the cell's size, mostly for the ions' polarisation beyond it. The motion and its forces are only those within the cell. By the forces that set off that motion, the phonons' mean energy is 45 meV, and so the Huang–Rhys factor is 22. That makes the band 0.49 eV wide at half its height in the cold, and 0.59 eV at 300 K. The two states' parabolas cross 0.38 eV up, which is the classical barrier to capture without light. Any error in HSE06's gap passes into these energies. This capture is at the level (0/−1), 1.02 eV above the valence-band top and 2.18 eV below the conduction-band bottom. That isn't among the levels above, since the state at a charge of 0 misses being stable by 0.28 eV where it comes nearest. In that state, with one unpaired electron and 71% of the atoms' spin on one Cl and one O, it has 4 O at 1.67 to 2.10 Å and 2 Cl at 2.18 to 2.33 Å, where W had 4 O at 1.75 to 2.12 Å and 2 Cl at 2.30 Å. Stiff modes rule the phonons' mean energy, so the Huang–Rhys factor is a lower bound. This isn't the light of a transition within V's own d or f shells, which wasn't calculated. In our tests in GaN, this method's emission peaks were 0.15 to 0.9 eV too low.", "At a charge of +3 at least one starting structure didn't settle, or rearranged the whole cell, and is left out. Where V has a partly filled d or f shell, its levels are less sure, since r²SCAN misplaces such a shell.", "At a charge of +2 the last hole lies on the host, is repelled by the defect, and is bound by less than the valence-band top moves from r²SCAN to HSE06, so that charge isn't counted. Whether a charge more positive than +1 is stable isn't known, since that turns on an energy that this method can't give.", "These numbers aren't settled, and are only for information. With the Fermi level at the valence-band top, the formation energy came out at 1.52 eV at a charge of +3 and 1.36 eV at +2. Counted from the valence-band top, the runs put the level (+2/+1) at 0.33 eV.", "The remaining notes are on the crystal's structure and ground state.", "The crystal lies 17 meV per atom above another structure of this formula, one from our own calculations in space group Cc."]}, "run_times": {"this_property": ["Our DFT code, r²SCAN single point, 2 runs (10 atoms): 11 s (40 k-points) and 18 s (160 k-points) on 4 vCPUs (AMD EPYC).", "Our DFT code, r²SCAN single point with band energies, 2 runs (10 atoms, 40 k-points): 12 s (bands at 20 k-points) and 24 s (bands at 69 k-points) on 4 vCPUs (AMD EPYC).", "Our DFT code, HSE06 single point with band energies (10 atoms, 54 k-points, bands at 4 k-points): 63 s on 16 vCPUs (AMD EPYC).", "Our DFT code, r²SCAN single point with band energies (10 atoms, 108 k-points, bands at 4 k-points): 10 s on 4 vCPUs (AMD EPYC).", "Our DFT code, r²SCAN DFPT Γ-point phonons, permittivity and Born charges with their ground state (10 atoms, 72 k-points, further k-points of its own for the field's response): 33 s on 16 vCPUs (AMD EPYC).", "pydefect, finite-size charge corrections, 31 runs: 2 to 3 s each on 4 vCPUs, summing to 68 s.", "Its runs, timed or not, include those on the perfect crystal, and any on an element, but not those behind its hull of competing phases."]}}